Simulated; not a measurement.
{"formula": "V2WMo", "space_group": "Fm-3m", "property": "plasma frequency and Fermi velocity", "method": {"name": "r²SCAN", "program": "The DFT code and BoltzTraP2 26.3.1", "known_error": "In our tests on 28 metals, its plasma frequencies missed the measured ones by 13% in the median and were mostly too high, most of all in the magnets Fe and FeSn, at 1.7 and 2.6 times the measured."}, "notes": ["BoltzTraP2 interpolated the bands from 120 irreducible k-points. The sums over the Fermi surface are at 300 K, without spin–orbit coupling. The plasma frequency is Drude's, unscreened. All electrons are taken to have one mean free path λ, which isn't calculated. Correlations that make electrons heavier are left out."], "structure": {"cell": {"a": 6.123}, "sites": [["V", "8c", 0.25, 0.25, 0.25], ["W", "4a", 0, 0, 0], ["Mo", "4b", 0.5, 0.5, 0.5]], "relaxed_in": "r²SCAN", "starting_structure": "a calculated one from the Materials Project"}, "values": {"plasma_frequency_eV": 7.73, "rms_fermi_velocity_1e5_m_per_s": 6.8, "resistivity_times_mean_free_path_1e-16_ohm_m2": 6.21}, "ground_state": {"method": "r²SCAN", "program": "dft", "energy_above_hull_meV_per_atom": 10, "magnetic_order": "none"}, "notes_on_the_results": {"notes": ["On their own k-mesh, these sums have 0.71 states per eV and atom at the Fermi level."]}, "run_times": {"this_property": ["r²SCAN single point with band energies, 3 runs (4 atoms, 9×9×9 k-mesh): from 5 s (bands at 56 k-points) to 11 s (bands at 320 k-points) on 4 vCPUs (AMD EPYC), summing to 22 s.", "BoltzTraP2, band interpolation and Boltzmann transport, 2 runs (4 atoms, 5 bands): 13 s (120 irreducible k-points) and 16 s (56 irreducible k-points) on 4 vCPUs (Intel Xeon).", "Together these used 3.4 vCPU-minutes."]}}